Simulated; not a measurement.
{"material": "amorphous SiO₂/largely crystalline HfO₂ with an oxide layer of 75% Lu and 25% Ti", "family": "dipole layers between amorphous silica and largely crystalline hafnia", "design": {"dopant": "Lu", "codopant": "Ti", "share": 25}, "added_cations_1e14_per_cm2": {"Lu": 5.44, "Ti": 1.81}, "method": "Learned potentials made this structure. NEP89 quenched the two films, and PET-MAD relaxed them, and then, with every mass set to 25 u, melted the middle of the stack at 5000 K, held it at 3200 K for 4.5 ps, cooled it to 1400 K in 9 ps and then to 100 K, and relaxed it. r²SCAN at 500 eV (PAW, Γ point, dipole correction) then relaxed it for up to 12 steps, towards 0.12 eV/Å. Atoms tagged 0 stayed where the potentials put them, and those tagged 2 moved as one body. The undoped stacks' and crystalline oxides' values were calculated beforehand in the DFT code, with the same PAW files. A threshold shift is the vacuum step of a blank, which is the same stack with a layer of HfO₂, less this stack's.", "check_against_measurements": "This method missed its check: for six elements, differences between mean shifts were 0.32 V off, where 0.25 was allowed and predicting no change gives 0.44. That supports a large change's direction, and not its size. The other quantities are unchecked. No measured shift was compared for Lu. Measured with Ti alone, in other stacks: about +0.25 V for 1 nm of its oxide (Maeng et al., Applied Physics Letters 96, 082905, 2010).", "limits": "There is no silicon channel, gate metal or fixed charge, and the layer was put at the interface by hand. The potentials have no explicit long-range electrostatics. PET-MAD's energies favour large dipoles more than r²SCAN's do, so it probably exaggerates differences between layers. The slab's free faces can set its gap. The melt's height is fixed by an assumed volume for each oxide, which the added thickness mostly repeats.", "note": "This is one small glass. Its step scatters from glass to glass by 0.6 to 1.2 V, depending on the layer, so only the mean of many is a prediction. A state's shares are as the DFT code divides it among the atoms, and another division would give other shares.", "zero_of_the_shifts": "The blank only adds HfO₂ to HfO₂, which should shift nothing, yet its vacuum step lies 0.26 ± 0.05 V from that of the stack with no layer, for an unknown cause. So the zero of these shifts is unsure by about that much, and those from the blank were mostly more negative than the measured ones. This layer's mean shift is negative from the blank and positive from the stack with no layer, so the calculation doesn't show which way it moves a threshold.", "threshold_shift_of_all_cells_V": {"mean": -0.221, "standard_error": 0.071, "cells": 128, "mean_from_the_stack_with_no_layer": 0.044}, "r2SCAN": {"vacuum_step_hafnia_less_silica_eV": -0.966, "slab_gap_eV": 3.562, "highest_filled_state_shares": {"O": 0.88, "Si": 0.01, "Hf": 0.01, "Ti": 0.0, "Lu": 0.09}, "lowest_empty_state_shares": {"O": 0.22, "Si": 0.01, "Hf": 0.01, "Ti": 0.74, "Lu": 0.02}, "threshold_shift_V": -0.627, "largest_force_left_eV_per_angstrom": 0.071, "dopants": {"Lu": {"effective_coordination_number": 5.42, "oxygen_bond_angstrom": 2.205, "share_of_its_oxygens_on_Si": 0.33, "share_of_its_oxygens_on_Hf": 0.56}, "Ti": {"effective_coordination_number": 3.97, "oxygen_bond_angstrom": 1.854, "share_of_its_oxygens_on_Si": 0.12, "share_of_its_oxygens_on_Hf": 0.38}}, "Si_O_Si_bridges": 43, "oxygens_on_one_Si": 9, "O_O_bonds": 0}, "structure_from_the_learned_potentials": {"cell_angstrom": [10.5, 10.5, 29.0], "elements": "O O O Si O Si O Si O O O Si Si O Si O Si O O Si O O O Si Si O O O Si Si O Si O Si O Si O Si O Si O O Si O Si O O O O Si O O O O O O O O O O Si O Si O Si O O O O O Si O O O O O Hf O Hf Hf Hf Hf O O O O Hf O O Hf O O Hf O O Hf O O Hf O O O Hf O O O O Hf O Hf Hf O O O Hf O Hf O Hf O Hf O O Hf O O O O O O O O O O Hf Hf O Hf O Hf O O Hf O Ti O Lu Lu O O O O O Lu Lu O O O O O O Lu Lu O Ti", "tags": "000101100101110000010110110111000110101010011011010010101100001101010001111121112211212122222212221121112121221222111212111222212112112122122112111111111111111111111", "positions_angstrom": [[5.747, 2.725, 7.585], [1.735, 3.892, 5.616], [0.318, 4.396, 7.763], [6.472, 2.864, 8.988], [6.294, 5.914, 7.445], [6.297, 2.854, 11.804], [1.448, 4.318, 10.249], [0.259, 4.372, 6.136], [9.318, 0.576, 5.355], [7.006, 3.664, 15.092], [5.131, 6.697, 5.349], [9.65, 9.434, 10.865], [0.093, 4.164, 9.339], [9.899, 2.76, 9.77], [8.843, 1.992, 6.015], [10.344, 5.91, 5.732], [7.461, 5.685, 8.547], [9.013, 8.357, 5.995], [1.593, 8.544, 7.719], [6.894, 8.034, 10.439], [6.5, 4.325, 5.394], [5.834, 8.927, 9.546], [9.612, 9.62, 12.45], [5.953, 2.95, 5.996], [1.674, 8.25, 9.316], [6.47, 8.025, 11.943], [3.918, 0.04, 8.582], [9.83, 5.391, 10.116], [0.865, 5.834, 10.667], [4.36, 8.979, 8.916], [9.634, 3.344, 5.525], [9.035, 6.769, 6.197], [1.346, 0.962, 8.387], [3.054, 3.516, 14.61], [4.175, 7.529, 17.996], [6.416, 5.857, 5.816], [0.552, 9.017, 10.204], [2.049, 9.017, 6.236], [7.415, 1.579, 9.322], [10.226, 0.905, 8.418], [7.028, 6.521, 9.84], [4.352, 7.884, 7.688], [3.193, 3.701, 6.345], [1.454, 6.686, 9.424], [5.984, 4.566, 14.259], [0.735, 9.336, 5.379], [3.146, 8.571, 9.915], [6.05, 4.161, 12.677], [9.304, 1.963, 7.584], [4.772, 0.899, 13.634], [8.743, 6.346, 7.769], [9.842, 10.011, 7.691], [1.995, 4.34, 13.798], [4.4, 3.028, 5.432], [8.383, 8.705, 10.234], [3.531, 5.275, 6.826], [5.617, 3.089, 10.334], [4.277, 9.948, 13.299], [7.236, 1.981, 5.68], [2.794, 10.474, 6.344], [9.833, 9.723, 6.091], [7.792, 6.409, 5.241], [8.628, 1.921, 10.335], [7.937, 2.503, 11.654], [3.943, 6.858, 6.452], [9.576, 0.524, 10.079], [7.516, 4.09, 8.864], [0.991, 6.543, 12.042], [2.828, 7.73, 5.638], [3.059, 2.506, 7.467], [2.815, 0.906, 7.696], [3.597, 2.024, 14.089], [2.241, 0.027, 20.179], [9.312, 1.65, 15.615], [7.658, 2.662, 18.098], [10.432, 7.658, 17.894], [0.431, 5.516, 23.328], [0.416, 7.898, 14.583], [9.337, 3.885, 18.634], [0.655, 1.12, 19.7], [2.182, 8.18, 22.224], [7.43, 5.517, 23.328], [3.729, 4.69, 18.627], [4.401, 4.462, 14.772], [7.431, 6.769, 21.745], [4.2, 10.212, 17.832], [9.18, 8.18, 22.226], [0.438, 10.28, 18.078], [7.428, 4.045, 21.94], [5.677, 2.929, 22.23], [0.429, 9.295, 21.941], [9.179, 4.369, 23.756], [7.432, 0.264, 23.334], [7.428, 1.518, 21.753], [5.724, 7.847, 20.018], [0.43, 0.263, 23.335], [5.685, 9.617, 23.756], [2.18, 4.367, 23.758], [2.155, 3.589, 18.152], [1.906, 2.842, 20.11], [7.433, 9.298, 21.937], [2.284, 6.714, 16.161], [7.534, 6.496, 19.655], [5.644, 2.556, 19.953], [5.675, 1.561, 23.707], [7.896, 5.174, 17.927], [2.178, 6.809, 23.696], [0.334, 6.64, 19.586], [5.68, 6.812, 23.698], [3.929, 5.516, 23.326], [5.902, 3.942, 18.229], [3.927, 4.043, 21.938], [9.178, 9.615, 23.759], [9.182, 1.559, 23.707], [4.271, 6.655, 16.056], [9.18, 7.974, 20.071], [5.708, 9.002, 18.199], [2.178, 1.557, 23.709], [9.122, 9.262, 18.332], [5.678, 4.371, 23.752], [3.942, 0.894, 19.661], [9.217, 5.376, 20.048], [8.045, 8.086, 14.595], [2.178, 2.926, 22.233], [0.43, 6.768, 21.743], [3.93, 6.769, 21.743], [2.183, 9.614, 23.754], [0.229, 2.377, 17.924], [9.182, 6.81, 23.7], [9.164, 0.164, 19.803], [2.207, 7.226, 19.975], [0.43, 1.516, 21.751], [5.642, 5.475, 16.928], [1.7, 0.233, 15.77], [9.178, 2.928, 22.232], [4.104, 6.446, 19.645], [3.927, 1.518, 21.751], [5.683, 8.18, 22.224], [2.835, 1.71, 18.191], [3.932, 0.264, 23.334], [3.935, 9.296, 21.94], [9.171, 2.657, 20.157], [7.381, 1.231, 19.614], [0.43, 4.043, 21.941], [0.162, 0.934, 16.481], [9.711, 9.649, 16.097], [5.624, 8.331, 13.766], [7.181, 1.795, 16.069], [2.531, 3.18, 16.127], [5.251, 2.458, 17.1], [5.912, 5.318, 19.814], [0.639, 4.952, 18.421], [7.541, 7.816, 18.043], [3.695, 1.14, 16.331], [1.252, 8.578, 16.505], [7.411, 10.434, 17.828], [3.852, 7.222, 14.132], [5.704, 8.17, 16.105], [6.266, 6.139, 14.429], [5.634, 0.749, 15.02], [5.658, 1.551, 12.453], [1.909, 6.44, 13.9], [7.38, 6.613, 16.199], [5.776, 10.445, 19.81], [9.508, 8.964, 14.294]]}, "structure_after_r2SCAN": {"cell_angstrom": [10.5, 10.5, 29.0], "elements": "O O O Si O Si O Si O O O Si Si O Si O Si O O Si O O O Si Si O O O Si Si O Si O Si O Si O Si O Si O O Si O Si O O O O Si O O O O O O O O O O Si O Si O Si O O O O O Si O O O O O Hf O Hf Hf Hf Hf O O O O Hf O O Hf O O Hf O O Hf O O Hf O O O Hf O O O O Hf O Hf Hf O O O Hf O Hf O Hf O Hf O O Hf O O O O O O O O O O Hf Hf O Hf O Hf O O Hf O Ti O Lu Lu O O O O O Lu Lu O O O O O O Lu Lu O Ti", "tags": "000101100101110000010110110111000110101010011011010010101100001101010001111121112211212122222212221121112121221222111212111222212112112122122112111111111111111111111", "positions_angstrom": [[5.747, 2.725, 7.585], [1.735, 3.892, 5.616], [0.318, 4.396, 7.763], [6.486, 2.852, 8.987], [6.294, 5.914, 7.445], [6.285, 2.689, 11.8], [1.515, 4.25, 10.185], [0.259, 4.372, 6.136], [9.318, 0.576, 5.355], [7.087, 3.437, 15.126], [5.131, 6.697, 5.349], [9.661, 9.385, 10.882], [0.122, 4.119, 9.337], [9.912, 2.717, 9.763], [8.843, 1.992, 6.015], [10.344, 5.91, 5.732], [7.461, 5.685, 8.547], [9.013, 8.357, 5.995], [1.593, 8.544, 7.719], [6.899, 8.023, 10.45], [6.5, 4.325, 5.394], [5.834, 8.909, 9.555], [9.646, 9.521, 12.474], [5.953, 2.95, 5.996], [1.687, 8.22, 9.311], [6.501, 8.002, 11.962], [3.918, 0.04, 8.582], [9.907, 5.355, 10.136], [0.969, 5.766, 10.638], [4.364, 8.98, 8.92], [9.634, 3.344, 5.525], [9.035, 6.769, 6.197], [1.346, 0.962, 8.387], [3.132, 3.323, 14.648], [4.238, 7.271, 18.02], [6.416, 5.857, 5.816], [0.543, 8.954, 10.192], [2.049, 9.017, 6.236], [7.443, 1.569, 9.292], [10.226, 0.905, 8.418], [7.036, 6.512, 9.845], [4.352, 7.884, 7.688], [3.193, 3.701, 6.345], [1.527, 6.646, 9.4], [6.049, 4.346, 14.324], [0.735, 9.336, 5.379], [3.147, 8.573, 9.911], [6.01, 3.934, 12.747], [9.304, 1.963, 7.584], [4.842, 0.705, 13.602], [8.743, 6.346, 7.769], [9.842, 10.011, 7.691], [2.104, 4.151, 13.796], [4.4, 3.028, 5.432], [8.375, 8.707, 10.232], [3.531, 5.275, 6.826], [5.63, 3.025, 10.338], [4.289, 9.76, 13.326], [7.236, 1.981, 5.68], [2.794, 10.474, 6.344], [9.833, 9.723, 6.091], [7.792, 6.409, 5.241], [8.644, 1.871, 10.332], [7.939, 2.402, 11.659], [3.943, 6.858, 6.452], [9.59, 0.484, 10.091], [7.516, 4.09, 8.864], [1.143, 6.436, 12.026], [2.828, 7.73, 5.638], [3.059, 2.506, 7.467], [2.815, 0.906, 7.696], [3.714, 1.852, 14.106], [2.318, -0.246, 20.174], [9.4, 1.43, 15.607], [7.73, 2.414, 18.135], [10.518, 7.401, 17.904], [0.507, 5.199, 23.348], [0.509, 7.732, 14.583], [9.421, 3.624, 18.678], [0.726, 0.837, 19.721], [2.258, 7.863, 22.243], [7.506, 5.2, 23.348], [3.802, 4.431, 18.635], [4.47, 4.281, 14.874], [7.507, 6.452, 21.764], [4.288, 9.951, 17.8], [9.256, 7.863, 22.246], [0.514, 10.022, 18.086], [7.504, 3.728, 21.96], [5.753, 2.612, 22.25], [0.505, 8.978, 21.96], [9.254, 4.052, 23.775], [7.507, -0.053, 23.354], [7.504, 1.201, 21.772], [5.797, 7.556, 20.036], [0.506, -0.054, 23.354], [5.76, 9.3, 23.775], [2.256, 4.05, 23.778], [2.231, 3.318, 18.175], [1.995, 2.541, 20.125], [7.509, 8.98, 21.957], [2.362, 6.488, 16.159], [7.614, 6.218, 19.674], [5.704, 2.261, 19.957], [5.751, 1.244, 23.726], [8.012, 4.932, 17.938], [2.254, 6.492, 23.716], [0.412, 6.373, 19.601], [5.756, 6.495, 23.718], [4.005, 5.199, 23.346], [5.97, 3.68, 18.24], [4.002, 3.726, 21.958], [9.254, 9.298, 23.778], [9.257, 1.242, 23.726], [4.358, 6.409, 16.089], [9.257, 7.688, 20.082], [5.775, 8.733, 18.219], [2.253, 1.24, 23.729], [9.192, 9.003, 18.344], [5.753, 4.054, 23.772], [4.018, 0.628, 19.673], [9.293, 5.094, 20.086], [8.153, 7.869, 14.605], [2.254, 2.609, 22.253], [0.505, 6.451, 21.763], [4.006, 6.452, 21.763], [2.258, 9.297, 23.773], [0.315, 2.117, 17.946], [9.258, 6.493, 23.72], [9.229, -0.124, 19.818], [2.283, 6.959, 20.006], [0.506, 1.199, 21.771], [5.751, 5.249, 16.965], [1.764, 0.006, 15.777], [9.254, 2.611, 22.252], [4.182, 6.177, 19.665], [4.003, 1.2, 21.771], [5.759, 7.863, 22.244], [2.95, 1.46, 18.189], [4.008, -0.053, 23.353], [4.01, 8.979, 21.96], [9.256, 2.36, 20.173], [7.448, 0.952, 19.631], [0.506, 3.726, 21.961], [0.232, 0.705, 16.499], [9.764, 9.427, 16.12], [5.697, 8.181, 13.841], [7.273, 1.546, 16.099], [2.585, 2.951, 16.14], [5.338, 2.209, 17.076], [5.995, 5.034, 19.828], [0.73, 4.684, 18.472], [7.614, 7.567, 18.067], [3.777, 0.893, 16.321], [1.332, 8.358, 16.53], [7.482, 10.192, 17.834], [3.958, 7.03, 14.166], [5.797, 7.931, 16.137], [6.362, 5.917, 14.455], [5.78, 0.522, 14.938], [5.667, 1.326, 12.353], [2.014, 6.267, 13.913], [7.497, 6.364, 16.227], [5.846, 10.157, 19.823], [9.588, 8.789, 14.313]]}, "run_times": ["melt and quench of 2 cells with the learned potential PET-MAD, 64 runs (165 atoms): 2,186 to 5,502 s each on 4 vCPUs (AMD EPYC, Intel Xeon).", "r²SCAN relaxation, 128 runs (165 atoms): 105 to 862 s each on 16 vCPUs (AMD EPYC, Intel Xeon).", "HSE06 single point, 4 runs (165 atoms): 472 to 562 s each on 16 vCPUs (AMD EPYC)."]}